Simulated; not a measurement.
{"formula": "SrCuTeF", "space_group": "P4/nmm", "property": "Bader charges", "method": {"name": "r²SCAN, with Bader's analysis of the density", "program": "our DFT code", "known_error": "In our tests on over 100 crystals, our DFT code's and VASP's mean charges of an element differed by 0.01 e in the median, and by about 0.3 e at most, in perchlorates, where our DFT code's match a calculation with all the electrons."}, "notes": ["A Bader charge is not an oxidation state: in a salt it's usually smaller, and in an alloy it also counts how the atoms share the space.", "Our own script averages the atoms' charges, and gives any maximum of the density on a bond between two like atoms of a non-metal or metalloid to those atoms.", "The values leave out spin–orbit coupling.", "The remaining notes are on the crystal's structure and ground state.", "r²SCAN puts Cu's and Ag's filled d levels too high, so such a compound's gap is typically 0.6 to 1.1 eV too narrow, and can close.", "With spin–orbit coupling a gap in r²SCAN is usually too narrow, so it needn't be nearer the real one than the gap without."], "structure": {"origin_choice": 2, "cell": {"a": 4.24, "c": 9.206}, "sites": [["Sr", "2c", 0.25, 0.25, 0.3542], ["Cu", "2a", 0.75, 0.25, 0], ["Te", "2c", 0.25, 0.25, 0.8261], ["F", "2b", 0.75, 0.25, 0.5]], "relaxed_in": "r²SCAN", "starting_structure": "a calculated one from the Materials Project"}, "values": {"mean_charges_e": {"Sr": 1.61, "Cu": 0.22, "Te": -0.96, "F": -0.88}, "mean_basin_volumes_Å3": {"Sr": 17.7, "Cu": 15.1, "Te": 35.4, "F": 14.5}}, "ground_state": {"method": "r²SCAN", "program": "our DFT code", "energy_above_hull_meV_per_atom": 11, "magnetic_order": "none"}, "run_times": {"this_property": ["Our DFT code, r²SCAN single point with Bader charges (8 atoms, 256 k-points): 11 s on 4 vCPUs (Intel Xeon)."]}}